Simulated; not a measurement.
{"film": "amorphous Ga–Zn oxide (Ga:Zn = 5:1)", "defect": "one added H", "method": "Plane-wave PAW DFT in VASP 6.6.1, with the potentials In_d, Ga_d_GW, Zn, O and H, at 450 eV, in a periodic amorphous cell of about 72 metal atoms, made self-consistent at the one k-point (¼, ¼, ¼). Each run begins with a rough one in PBEsol, which in a charged cell gives a BRMIX warning, as it starts from neutral atoms. Every run is a single point at a structure that r²SCAN relaxed in our DFT code, in a cell that a learned potential had quenched. A defect's structure is a minimum from a search about one site. It needn't be the lowest there, nor its charge the stable one. The cell has one defect for about 100 O, and a uniform background cancels any charge. Its O are matched to the perfect film's by the least movement, which also names any vacant site, and a distance from the defect is from the nearest of that site and its H. r²SCAN and LAK are meta-GGAs, and HSE06 is a screened hybrid. A shift is a core electron's binding energy, as XPS sees it, less its element's mean in the perfect cell. An initial-state shift has no hole, and is that of the depth of r²SCAN's 1s level, for the metals too. A shift with the hole comes from the cost in total energy of taking an electron from one atom's O 1s, In 3d, Ga 2p or Zn 2p shell and out of the cell, while the valence electrons relax, without spin, and the atoms and the other core electrons are held. That cost less the 1s level's depth is set against its mean over eight O, or two atoms of that metal, drawn at random from the perfect cell, and the difference is added to the initial-state shift. A defect's cell is aligned with the perfect one on the levels of the half of the atoms that lie furthest from the defect. The atoms described are any hydroxyl's O, the nearest metal to any H on metal and, where electrons are trapped, the nearby metal or pair of metals whose spheres gain most s electrons in r²SCAN. Beside an H, those must also match the metals that hold the electrons in our DFT code. If that leaves no O or no metal, the most changed one is added, which is that within 4 Å whose 1s level the defect moves most, up or down. In, Ga and Zn count as bonded to O within 2.65, 2.35 and 2.5 Å, and to H within 2.45, 2.2 and 2.25, and H to O within 1.3.", "film's_making": "The film is modelled by 8 cubic, periodic and stoichiometric cells of 174 atoms, with no surface and no hydrogen of their own. A learned potential cooled each from a melt, at 10 K/ps from 1,900 to 700 K, at no pressure. r²SCAN relaxed the cells to zero pressure, though a cube keeps a shear stress of about 1 GPa, and aged them: it put a vacancy (neutral, and +2) or a proton at each O, or a hydride beside each metal atom, relaxed, undid that and relaxed again, and kept any form that was over 0.04 eV lower with no O–O or metal–metal bond. A wider search can still find lower ones. A sputtered or ALD film isn't made so, and its structure may differ.", "known_errors": "An initial-state shift can have the wrong sign beside a defect: in our first 450 or so defects, r²SCAN's hole added 0.4 to 1.0 eV at a hydroxyl, and took 0.3 to 1.0 eV from a metal with trapped electrons, 0.2 ± 0.1 from a hydride's metal and 0.1 ± 0.2 from an O beside a vacancy. Beside a charged defect that was alone, with no free carriers, the shifts would be roughly 0.2 eV higher for each positive charge and lower for each negative one, which can be 100% of them, and that isn't added. The few drawn atoms leave the zero of the shifts with a hole unsure by about 0.04 eV, or 8% of a shift of 0.5 eV. In five defects' cells, a cutoff of 600 eV or four k-points moved r²SCAN's shifts by at most 0.01 eV, or 2% of their mean size. Between gases, such shifts were within about 5% of those of PySCF with all electrons, though each metal had only two or three gases. No larger cell was tried, and no second code has repeated a film.", "lab_check": "Against hydroxyls' measured O 1s shifts in eight crystalline hydroxides and oxyhydroxides, r²SCAN's were 14% (0.16 eV) off on average, mostly too small, which passes our bar of 25%. LAK's and HSE06's were 12% off. In amorphous InGaZnO₄, ZnGa₂O₄ and ZnAl₂O₄, seven separations of O 1s from a metal's line, less the same in that metal's own oxide, were 92% (0.23 eV) off in r²SCAN, which misses that bar, though the sources themselves scatter by 0.1 to 0.3 eV. The shifts of metal–metal bonds in GaSe and InSe had the right sign and were 33% too small, but are too few for a test. No shift at a vacancy or a hydride was checked.", "series": "XPS shifts: added H atoms in amorphous Ga–Zn oxide (Ga:Zn = 5:1)", "cell": {"name": "cell 6, site 113", "atoms_with_no_defect": "Ga60 Zn12 O102", "side_Å": 12.78, "film's_density_g/cm³": 5.2}, "charge": "−1", "hydrogen_is": "H on metal", "atoms_within_4_Å_of_the_defect_or_described_below,_by_their_numbers_in_this_cell,_xyz_in_Å": "H 174: 0.00 0.00 0.00; Ga 27: 1.06 0.52 1.11; Ga 0: -0.34 -1.12 -2.02; O 128: -1.71 0.05 -1.72; O 73: 1.54 -1.29 1.47; O 159: -0.24 1.65 1.99; O 96: 2.16 1.47 -0.10; O 113: 1.46 -0.84 -2.02; Ga 56: -2.30 1.43 -0.67; O 77: -0.85 2.62 -0.55; O 104: -0.73 -2.61 -1.03; Ga 54: 2.09 0.89 -1.84; Zn 65: -0.13 -2.14 2.13; O 110: -1.83 -1.06 2.24; Ga 33: -1.44 0.60 2.91; O 79: 0.92 1.82 -2.88; O 170: -3.49 0.92 0.66; O 166: 2.33 1.14 2.65; Ga 5: 3.05 -2.07 0.80; Ga 57: 0.08 3.24 -2.06; Ga 14: 0.67 -3.75 -0.58", "about_this_form": ["This form came from a search for H on metal, which usually isn't the lowest at this charge: in r²SCAN a hydroxyl beside a metal–metal bond is often lower."], "atoms": [{"line": "O 1s of atom 73", "is": "the most changed O within 4 Å", "neighbours_(and_how_many_O_each_metal_has)": "Ga at 1.83 Å (4 O), Ga at 1.91 Å (4 O), Zn at 1.99 Å (4 O)", "from_the_defect_Å": 2.49, "in_the_perfect_film": "Ga at 1.83 Å (4 O), Ga at 1.88 Å (4 O), Zn at 2.04 Å (4 O)", "moved_from_there_Å": 0.28, "initial-state_shift_in_r²SCAN_eV": -0.25, "of_which_the_change_from_the_perfect_film_eV": -0.83, "shift_with_the_hole_eV": {"r²SCAN": -0.31, "LAK": -0.3, "HSE06": -0.32}}, {"line": "Ga 2p of atom 27", "is": "the nearest metal to an H on metal", "neighbours": "O at 1.89, 1.91, 1.93 and 2.09 Å; H at 1.62 Å; nearest metal Ga at 3.08 Å", "from_the_defect_Å": 1.62, "in_the_perfect_film": "O at 1.83, 1.84, 1.86 and 1.87 Å; nearest metal Zn at 3.04 Å", "moved_from_there_Å": 0.43, "initial-state_shift_in_r²SCAN_eV": -0.27, "of_which_the_change_from_the_perfect_film_eV": -0.66, "shift_with_the_hole_eV": {"r²SCAN": -0.42, "LAK": -0.43, "HSE06": -0.43}}], "other_atoms_within_4_Å": {"columns": "the atom (and its neighbours), its distance from the defect in Å, its initial-state shift in r²SCAN, and the change in that from the perfect film, in eV", "rows": ["Ga 0 (4 O) 2.33 -0.03 -0.10", "O 128 (Ga3) 2.43 0.07 -0.13", "O 159 (Ga2Zn) 2.59 -0.26 -0.52", "O 96 (Ga3) 2.62 0.37 -0.46", "O 113 (Ga3) 2.63 0.56 -0.20", "Ga 56 (4 O) 2.79 0.01 -0.05", "O 77 (Ga3) 2.81 0.24 -0.04", "O 104 (Ga3) 2.90 0.41 -0.12", "Ga 54 (4 O) 2.92 -0.01 -0.15", "Zn 65 (4 O) 3.02 0.18 -0.16", "O 110 (Ga2Zn) 3.08 -0.17 -0.11", "Ga 33 (4 O) 3.30 0.01 -0.21", "O 79 (Ga2Zn) 3.53 0.15 -0.04", "O 170 (Ga2Zn) 3.67 -0.04 -0.02", "O 166 (Ga3) 3.71 -0.08 -0.63", "Ga 5 (4 O) 3.78 0.04 -0.31", "Ga 57 (4 O) 3.84 0.25 -0.01", "Ga 14 (4 O) 3.85 0.13 -0.06"]}, "initial-state_shifts_in_r²SCAN_of_the_cell's_102_O": {"mean_change_from_the_perfect_film_of_the_11_within_4_Å_eV": -0.28, "greatest_eV": {"here": 1.12, "at_the_same_sites_in_the_perfect_film": 1.24}, "number_over_+0.8_eV": {"here": 3, "at_the_same_sites_in_the_perfect_film": 4}}, "rough_addition_to_the_shifts_beside_the_defect_if_it_were_alone,_with_no_background_or_free_carriers,_as_a_point_charge_in_the_film's_calculated_static_permittivity_eV": -0.24, "mean_seconds_for_one_hole_on_16_vCPUs,_with_the_last_two_starting_from_r²SCAN's_orbitals": {"the start in PBEsol": 286, "r²SCAN": 302, "LAK": 297, "HSE06": 2555}, "run_times": ["r²SCAN ground state, with core levels and field gradients, in VASP, 2 runs (174 to 175 atoms): 408 to 524 s each on 16 vCPUs (AMD EPYC).", "single points with a core hole in r²SCAN, then LAK, then HSE06, in VASP, 2 runs (175 atoms): 3,185 to 3,697 s each on 16 vCPUs (Intel Xeon).", "LAK ground state, with core levels and field gradients, in VASP (175 atoms): 788 s on 16 vCPUs (AMD EPYC).", "HSE06 ground state, with core levels and field gradients, in VASP (175 atoms): 3,632 s on 16 vCPUs (Intel Xeon)."]}